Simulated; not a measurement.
{"formula": "Ba2In2O5", "space_group": "C2/m", "property": "effective masses", "method": {"name": "r²SCAN without spin–orbit coupling or phonons, as the bare bands' conductivity masses, averaged over each edge's carriers at 300 K", "program": "The DFT code and BoltzTraP2 26.3.1", "known_error": "In our tests against HSE06 with spin–orbit coupling, r²SCAN's mean masses were 8% off for the electrons of 12 semiconductors and 13% off for the holes of nine, which were mostly too light."}, "notes": ["A carrier's mass is the harmonic mean over directions.", "The distance to the next band is the least at one k-point, among the states within 0.1 eV of the edge.", "Coordinates of k are in the reciprocal axes of the conventional cell.", "The remaining notes are on the crystal's structure and ground state.", "The gap of an oxide of Zn, Cd, In or tetravalent Sn in r²SCAN is often half the real one."], "caution": "Some of these results are doubtful; see the notes after them.", "structure": {"cell": {"a": 11.829, "b": 4.347, "c": 6.357, "beta": 108.98}, "sites": [["Ba", "4i", 0.3905, 0, 0.6743], ["In", "4i", 0.1463, 0, 0.8779], ["O", "2a", 0, 0, 0], ["O", "4i", 0.1527, 0, 0.561], ["O", "4i", 0.3348, 0, 0.0669]], "relaxed_in": "r²SCAN", "starting_structure": "a calculated one from the Alexandria database"}, "values": {"electron_mass_mₑ": 0.34, "electron_masses_by_direction_mₑ": {"at 4° from the normal to the ab plane": 0.46, "across that direction": 0.3}, "electron_density_of_states_mass_mₑ": 0.34, "effective_density_of_conduction_states_at_300_K_per_cm3": 4.9e+18, "conduction_bottom_at": "Γ", "distance_to_the_next_conduction_band_eV": 3.37, "hole_mass_mₑ": 2.9, "hole_masses_by_direction_mₑ": {"along b": 1.6, "along a": 3.2, "normal to the ab plane": 9.8}, "hole_density_of_states_mass_mₑ": 9.1, "effective_density_of_valence_states_at_300_K_per_cm3": 6.9e+20, "valence_top_at": "zone-boundary point k = (0.5, 0.5, 0)", "distance_to_the_next_valence_band_eV": 0.0}, "ground_state": {"method": "r²SCAN", "program": "dft", "energy_above_hull_meV_per_atom": 65, "magnetic_order": "none"}, "notes_on_the_results": {"notes": ["A check of the slopes at some points suggests that the interpolation makes the holes about 10% too heavy.", "The remaining notes are on the crystal's structure and ground state.", "Another structure of this formula, one from the Materials Project in space group Ima2, lies 63 meV per atom below the crystal."]}, "run_times": {"this_property": ["r²SCAN single point with band energies (9 atoms, 72 k-points, bands at 102 k-points): 21 s on 4 vCPUs (AMD EPYC).", "r²SCAN single point with band energies, 4 runs (9 atoms, 72 k-points): from 6 s to 11 s (both of those: bands at 320 k-points) on 16 vCPUs (AMD EPYC), summing to 33 s.", "BoltzTraP2, band interpolation and Boltzmann transport (9 atoms, 7 bands, 621 irreducible k-points): 10 s on 4 vCPUs (AMD EPYC).", "Together these used 11 vCPU-minutes."]}}